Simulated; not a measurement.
{"formula": "Ca3Zn2Ga9", "space_group": "Immm", "property": "Bader charges", "method": {"name": "r²SCAN, with Bader's analysis of the density", "program": "our DFT code", "known_error": "In our tests on over 100 crystals, our DFT code's and VASP's mean charges of an element differed by 0.01 e in the median, and by about 0.3 e at most, in perchlorates, where our DFT code's match a calculation with all the electrons."}, "notes": ["Sites are numbered by element in the order of the structure's list, and are given only where an element's atoms differ by 0.05 e or more.", "A Bader charge is not an oxidation state: in a salt it's usually smaller, and in an alloy it also counts how the atoms share the space.", "Our own script averages the atoms' charges, and gives any maximum of the density on a bond between two like atoms of a non-metal or metalloid to those atoms.", "Electrons between the atoms, as in an electride, count as an atom's unless the density has a maximum there."], "values": {"mean_charges_e": {"Ca": 1.35, "Zn": -0.13, "Ga": -0.42}, "charges_of_unlike_sites_e": {"Ga1": -0.35, "Ga2": -0.36, "Ga3": -0.5}, "mean_basin_volumes_Å3": {"Ca": 13.9, "Zn": 17.6, "Ga": 21.1}}, "structure": {"cell": {"a": 4.279, "b": 9.83, "c": 12.688}, "sites": [["Ca", "2a", 0, 0, 0], ["Ca", "4i", 0, 0, 0.3109], ["Zn", "4h", 0, 0.2049, 0.5], ["Ga", "2d", 0.5, 0, 0.5], ["Ga", "8l", 0, 0.2783, 0.1438], ["Ga", "8l", 0, 0.3702, 0.341]], "relaxed_in": "r²SCAN", "starting_structure": "a calculated one from the Alexandria database"}, "ground_state": {"method": "r²SCAN", "program": "our DFT code", "energy_above_hull_meV_per_atom": 50, "magnetic_order": "none"}, "run_times": {"this_property": ["Our DFT code, r²SCAN single point with Bader charges (14 atoms, 324 k-points): 14 s on 16 vCPUs (AMD EPYC)."]}}